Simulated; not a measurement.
{"formula": "Cs2AgBiCl6", "space_group": "Fm-3m", "property": "a calculation that gave no result", "of": "the paramagnet's gap, local moments and mass enhancement, from its d electrons' repulsion", "method": {"name": "DFT+DMFT, starting from the crystal as relaxed in r²SCAN+rVV10", "program": "Quantum ESPRESSO 7.5", "settings": {"double_counting": "following", "kelvin": 600, "anion_u": true}, "in_general": "Dynamical mean-field theory solves open d shells' density–density repulsion by quantum Monte Carlo, without magnetic order, spin–orbit coupling or correlations between atoms. It starts from DFT, with a fixed U lowering anions' p levels. U is from linear response (±0.5 eV), and J 70% of the atom's. Gaps are mostly within 1 eV of measurement (Fe₂O₃'s is nearly doubled), γ within about threefold. Some Mott insulators stay metallic. Its bands are r²SCAN's, or PBEsol's if that loop fails, lets a d count run away or loses a high spin. In our tests its gaps on r²SCAN's and PBEsol's bands differed by up to about 0.8 eV, either way. On r²SCAN's its γ was lower in 9 of 10 metals, typically by 15%, and so further below measurement in 8. On r²SCAN's bands over a third of the high-spin oxides of Mn, Fe and Co didn't settle, and so got no values. On PBEsol's, the fluoride MnF₂'s gap is 2 to 4 eV too narrow. Quantum ESPRESSO gives the bands and U. TRIQS gives the orbitals and lattice sums, and w2dynamics the Monte Carlo, which TRIQS repeats. Our own scripts run the loop, fit the self-energy, and derive gaps, masses and γ."}, "notes": ["Its times may leave out other runs that it had begun."], "structure": {"cell": {"a": 10.719}, "sites": [["Cs", "8c", 0.25, 0.25, 0.25], ["Ag", "4a", 0, 0, 0], ["Bi", "4b", 0.5, 0.5, 0.5], ["Cl", "24e", 0.2486, 0, 0]], "relaxed_in": "r²SCAN+rVV10", "starting_structure": "a measured one from the Crystallography Open Database"}, "notes_on_the_results": {"notes": ["In PBEsol without spin, the d shell of Ag has under 0.25 states in the nearest 1.5 eV of the filled bands or of the empty ones. That is this method's cut-off, so it finds no open shell to correlate."]}, "run_times": {"this_calculation": ["Quantum ESPRESSO, PBEsol ground state with its orbital projections (10 atoms): 14 s on 16 vCPUs (Intel Xeon)."]}}